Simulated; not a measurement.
{"step": "Co(tmeda)Cl2* + BH2* → Co(tmeda)Cl* + BH2Cl*", "abbreviations": {"tmeda": "tetramethylethylenediamine, C6H16N2"}, "face": "Co(0001)", "about": "Part of a network of reactions for the thermal atomic layer deposition of Co on itself. The slab was cut from the crystal at rev-vdW-DF2's lattice (a = 2.478, c = 4.003 Å), and is 6.0 Å thick, with its lowest 50% of atoms held. It's a magnet in rev-vdW-DF2, with up to 1.7 μB on an atom, and the learned potentials that proposed its structures take no spin. In rev-vdW-DF2's tests of this slab with Cl, CO and an adatom, a finer k-mesh than the energies' moved an energy of adsorption by up to 0.02 eV (1.2%), a wider cell (where the site was the same) by 0.01 eV (0.7%), and more held layers by 0.02 eV (0.9%), where the percentages are of those energies' mean size. r²SCAN+rVV10 makes the clean slab a stronger magnet than rev-vdW-DF2 does (1.80 μB an atom against 1.67), and can stand apart on it: counted from CH₄ and H₂, it puts a C atom 0.67 eV higher, against at most 0.13 on the pure metals without spin.", "method": "Plane-wave PAW DFT in our DFT code. rev-vdW-DF2 made the structures and vibrations, from starts that learned potentials proposed, and r²SCAN+rVV10, optB88-vdW and RPBE are single points on those structures. optB88-vdW is close kin to rev-vdW-DF2, so their agreement shows little, and RPBE has no dispersion, so it binds large fragments too weakly. A star marks what is adsorbed. Each fragment is alone in its cell on a clean face, where a film that grows is crowded and rough. Energies are electronic, with no zero-point energy unless they say so. The slab is Co100, with its lowest 50 atoms held, in a cell of 1.33 nm² by 25 Å, with a dipole correction. Its k-mesh is 2×2 shifted for structures and 2×2 shifted for energies, which are extrapolated from a Gaussian smearing of 0.2 eV. Each energy had a search for lower electronic states. rev-vdW-DF2's also tested for a magnet, and the other methods have spin only where it found one. Wavenumbers are with the slab held still, so by the reduced mass the stretch of a bond to one of its atoms is too low, by up to about half where that atom is much the lighter. Reactants and products are each at their lowest found, and apart, from runs that aren't among those timed here. For a metal complex that any cycle doses, a whole silane, H2, O2, O3 and N2O, that is only among the forms in which it lands from the gas. Atoms count as bonded within 1.22 times the sum of their covalent radii plus 0.1 Å, and hollows of different stacking aren't told apart.", "search": "The learned potential PET-MAD began 36 scans and 80 guesses with the bonds half made, and refined the lowest. Another learned potential climbed from 32 copies of the lowest tops. A second search began from a low pose of Co(tmeda)Cl2* that DFT had relaxed. DFT tried 1 of the lowest paths, and a lower one may exist. Moves between sites and conformers are taken to be faster than the step. One calculator jumped between all these structures, which is the likely cause of any warning on its trajectory's energy.", "known_errors": ["Against 15 barriers of small molecules on Ru, Rh, Ir and NiAl, derived from measurements (three are those of functionals that match molecular beams, one of them RPBE), the mean absolute error was 0.41 eV (46% of the mean size) in rev-vdW-DF2, 0.50 (55%) in r²SCAN+rVV10, 0.35 (39%) in optB88-vdW and 0.16 (18%) in RPBE. On average rev-vdW-DF2 put the 7 from the gas 0.56 eV (77%) too low, the 5 splittings on the surface 0.29 eV (31%) too low and the 3 recombinations 0.28 eV (22%) too high. In rev-vdW-DF2, 29 differences between them of over 0.2 eV (0.87 on average) were 58% off, and 86% had the right sign. So rev-vdW-DF2 missed our pass mark (0.2 eV and 25%, with differences under 50% off and 85% right in sign). RPBE met it. Trends between faces are barely tested. No measured case had a halogen, a precursor or a large ligand, or was on Mo or a silicide.", "In all 26 whole reactions that were checked against tabulated enthalpies (of metal halides, carbonyls and RuO₄), all four methods put the way from the gaseous precursor to the film too far uphill, by a mean 1.6 to 1.9 eV a molecule (47% to 57% of the mean size). Their spread doesn't show this error, and how it's shared among the steps is unknown.", "A random 162 steps were searched again on PET-MAD alone, about three times as hard and from another seed. In rev-vdW-DF2 its top was over 0.1 eV lower (about 14% of a typical barrier) in 24, and that much higher in 11. Only 10 of the lower ones were converged saddles that lead to the products, and those were at most 0.5 eV lower.", "As a test of the program alone, VASP made r²SCAN+rVV10 single points on the same structures for 1099 steps of smaller fragments without spin. Its barriers differed from our DFT code's by a mean 0.004 eV (0.6% of their mean size), and by at most 0.03."], "outcome": "On the lowest proposed path DFT couldn't converge this step's saddle, so the barrier is only an estimate, which may be too high or too low. The top is no stationary point: DFT relaxed it with its reacting coordinates held where PET-MAD's path was highest, and with springs on any other bond within the adsorbate that was about to part. Its distances from the slab were held too, as a first relaxation slid away from that point or was otherwise unsound. ", "reaction_energy_eV": {"rev-vdW-DF2": 0.2, "r²SCAN+rVV10": 0.41, "optB88-vdW": 0.24, "RPBE": 0.2, "range": "0.21 eV, 80% of their mean size (0.21 eV without RPBE)", "signs": "agree"}, "in_rev-vdW-DF2": {"apart": {"Co(tmeda)Cl2*": "Co to 2 Co; Cl to 3 Co (×2)", "BH2*": "B to 3 Co; H to 1 Co", "Co(tmeda)Cl*": "Co to 3 Co; Cl to 1 Co", "BH2Cl*": "B to 3 Co; H to 1 Co (×2); Cl to 1 Co"}, "at_the_top": {"bonds_to_the_slab_Å": {"Co1–Co(s)": [2.14, 2.4, 2.76, 2.77], "Cl26–Co(s)": [2.29, 2.38], "Cl27–Co(s)": [2.21, 2.33], "B28–Co(s)": [1.96, 2.14, 2.26], "H29–Co(s)": [1.64]}, "own_bonds_Å": {"Co1–N6": 2.19, "C2–N6": 1.48, "N6–C7": 1.47, "N6–C11": 1.48, "C11–C14": 1.51, "C14–N17": 1.49, "N17–C18": 1.48, "N17–C22": 1.48, "Co1–Cl27": 2.53, "Cl26–B28": 1.93, "B28–H29": 1.33, "B28–H30": 1.21}, "bader_charge_e": -0.6, "bader_charges_e": {"Co1": 0.46, "C2": 0.3, "N6": -0.95, "C7": 0.27, "C11": 0.3, "C14": 0.3, "N17": -0.94, "C18": 0.3, "C22": 0.28, "Cl26": -0.6, "Cl27": -0.56, "B28": 0.98}, "work_function_eV": {"clean": 5.22, "with_it": 3.45}, "d_band_centre_of_the_bonded_atoms_when_clean_eV": -1.39, "moment_of_the_cell_μB": {"clean": 165.6, "with_it": 166.1}, "largest_move_of_a_slab_atom_Å": 0.16, "wavenumbers_cm-1": "34i 6i 43 60 75 82 97 103 105 125 135 163 172 193 197 216 230 240 255 263 281 321 329 331 369 397 407 433 441 448 461 481 550 589 733 764 781 851 914 936 977 993 1008 1028 1056 1068 1072 1109 1133 1153 1188 1214 1220 1262 1264 1281 1339 1354 1375 1378 1395 1408 1409 1414 1422 1425 1430 1439 1443 1445 1455 1466 1711 2439 2798 2856 2864 2873 2885 2887 2890 2927 2932 2934 2974 2995 2995 3021 3059 3097"}}, "notes": ["Whatever has over nine atoms other than H is in a wider cell than the rest. Each energy is taken against its own cell's clean slab.", "Past the top further bonds part, to give Co(tmeda)* + BH2Cl* + Cl*, so the path doesn't end at the equation's products, and any backward rate follows only from detailed balance."], "doubts": ["Some of these results are doubtful; see the notes after them."], "notes_on_the_results": {"doubts": ["Co(tmeda)Cl2* is 1.76 eV higher in rev-vdW-DF2 in the lowest pose found with no bond past the usual limit.", "Co(tmeda)Cl* has a pose 0.29 eV lower in rev-vdW-DF2 that counts as broken, though its Co–Cl distance is only 2.90 Å, so its energy depends on where a bond is taken to end.", "The top changes the cell's moment by +0.5 μB in rev-vdW-DF2, but by +2.9 in r²SCAN+rVV10, so their magnetic states may differ."]}, "run_times": ["a search for a fragment's poses with the learned potential PET-MAD (127 atoms): 2,155 s on 16 vCPUs (AMD EPYC).", "a search for a step's saddles with the learned potential PET-MAD, 2 runs (130 atoms): 6,104 to 6,763 s each on 16 vCPUs (Intel Xeon).", "rev-vdW-DF2 search for a saddle and its ends in our DFT code, with the learned potential PET-MAD choosing the steps (130 atoms): 31,836 s on 16 vCPUs (Intel Xeon).", "rev-vdW-DF2 relaxation of a slab in our DFT code (100 atoms): 225 s on 16 vCPUs (AMD EPYC).", "rev-vdW-DF2 single point on a slab in our DFT code, with a search for lower electronic states, 3 runs (100 to 130 atoms): 552 to 685 s each on 16 vCPUs (AMD EPYC, Intel Xeon).", "r²SCAN+rVV10 single point on a slab in our DFT code, with a search for lower electronic states, 2 runs (100 to 130 atoms): 764 to 836 s each on 16 vCPUs (AMD EPYC, Intel Xeon).", "optB88-vdW single point on a slab in our DFT code, with a search for lower electronic states, 2 runs (100 to 130 atoms): 289 to 437 s each on 16 vCPUs (AMD EPYC).", "RPBE single point on a slab in our DFT code, with a search for lower electronic states, 2 runs (100 to 130 atoms): 297 to 577 s each on 16 vCPUs (AMD EPYC, Intel Xeon).", "searches for saddles and their ends with a learned potential, and not DFT (130 atoms): 29 s on one shared H100.", "rev-vdW-DF2 relaxation of a held top in our DFT code, with the learned potential PET-MAD choosing the steps (130 atoms): 345 s on 16 vCPUs (AMD EPYC).", "rev-vdW-DF2 force constants of an adsorbate by finite differences in our DFT code, 5 runs (130 atoms): 2,056 to 3,501 s each on 16 vCPUs (AMD EPYC, Intel Xeon)."]}